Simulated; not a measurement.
{"formula": "K2BaThSe4", "space_group": "P2/m", "property": "electric field gradients and quadrupole couplings", "method": {"name": "r²SCAN+rVV10", "program": "dft", "known_error": "In our tests on 74 crystals, 83 quadrupole couplings of various elements lay typically 10% from the measured ones, and within 25% four times in five, though small ones can be far off."}, "notes": ["The gradients are for atoms at rest. Vzz is the tensor's principal value of largest size. A coupling is the size of eQVzz/h, for the isotope's tabulated quadrupole moment Q (Stone, IAEA, INDC(NDS)-0833, 2021). A site's number counts its element's sites in the structure's order.", "Spin–orbit coupling is left out, which can move the gradients at and beside Th. In our tests it moved some heavy elements' by next to nothing, and Bi's in Bi₂Se₃ by over half.", "We haven't compared a gradient at Th with measurement, so the known error doesn't cover it.", "The remaining notes are on the crystal's structure and ground state.", "The gap in r²SCAN+rVV10 is typically 20 to 30% too narrow, by our tests."], "caution": "Some of these results are doubtful; see the notes after them.", "structure": {"cell": {"a": 7.912, "b": 4.468, "c": 7.948, "beta": 108.8}, "sites": [["K", "1a", 0, 0, 0], ["K", "1e", 0.5, 0.5, 0], ["Ba", "1f", 0, 0.5, 0.5], ["Th", "1g", 0.5, 0, 0.5], ["Se", "2m", 0.2729, 0, 0.7201], ["Se", "2n", 0.2849, 0.5, 0.2857]], "relaxed_in": "r²SCAN+rVV10", "starting_structure": "a calculated one from the Alexandria database"}, "values": {"sites": {"K1": {"Vzz_1e21_V_per_m2": -0.61, "asymmetry": 0.7, "Vzz_axis": "at 41° to its shortest bond (to Se)", "isotope": "39K", "quadrupole_coupling_size_MHz": 0.883, "highest_NQR_line_MHz": 0.476}, "K2": {"Vzz_1e21_V_per_m2": -1.08, "asymmetry": 0.91, "Vzz_axis": "at 47° to its shortest bond (to Se)", "isotope": "39K", "quadrupole_coupling_size_MHz": 1.58, "highest_NQR_line_MHz": 0.892}, "Ba": {"Vzz_1e21_V_per_m2": 7.05, "asymmetry": 0.87, "isotope": "137Ba", "quadrupole_coupling_size_MHz": 40.2, "highest_NQR_line_MHz": 22.5}, "Th": {"Vzz_1e21_V_per_m2": -18.6, "asymmetry": 0.97, "isotope": "229Th", "quadrupole_coupling_size_MHz": 1401, "highest_NQR_line_MHz": 372}, "Se1": {"Vzz_1e21_V_per_m2": -2.77, "asymmetry": 0.66}, "Se2": {"Vzz_1e21_V_per_m2": -5.78, "asymmetry": 0.23}}}, "ground_state": {"method": "r²SCAN+rVV10", "program": "dft", "energy_above_hull_meV_per_atom": 29, "magnetic_order": "none"}, "notes_on_the_results": {"notes": ["Where the asymmetry is near 1, Vzz's sign and axis say little."]}, "run_times": {"this_property": ["r²SCAN+rVV10 single point with electric field gradients (8 atoms, 144 k-points): 22 s on 4 vCPUs (Intel Xeon)."]}}